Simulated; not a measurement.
{"formula": "Mg14ZnCrO16", "space_group": "Pmmm", "property": "effective masses", "method": {"name": "r²SCAN+U without spin–orbit coupling or phonons, as the bare bands' conductivity masses, averaged over each edge's carriers at 300 K", "program": "The DFT code and BoltzTraP2 26.3.1"}, "notes": ["A carrier's mass is the harmonic mean over directions.", "The distance to the next band is the least at one k-point, among the states within 0.1 eV of the edge.", "A density-of-states mass is that of one band with both spins which would hold as many carriers.", "The moments are held in their order, which a real crystal may have lost at 300 K. Another order, even of nearly the same energy, can halve or double a heavy mass.", "Values are capped at 50 mₑ. A heavier mass is only rough, and the interpolation's noise can make it far too light.", "The calculated cell is nearly 16 copies of a smaller one. That folds the bands, so the next band can be the same one, brought from another wavevector.", "These masses can depend strongly on the U, and with the same U two codes differed by a quarter in one of our tests. Real carriers in such a crystal may hop as small polarons, which are left out.", "The remaining notes are on the crystal's structure and ground state.", "In our tests on oxides, the gap in r²SCAN with a U missed measured ones by 0.5 eV on average, and was about as often too wide as too narrow.", "r²SCAN+U can choose the wrong magnetic order, or give one to a crystal that really has none.", "With a U, an order of the d orbitals can distort a crystal far more than it really does."], "caution": "Some of these results are doubtful; see the notes after them.", "structure": {"cell": {"a": 4.213, "b": 8.375, "c": 8.544}, "sites": [["Mg", "1a", 0, 0, 0], ["Mg", "1g", 0, 0.5, 0.5], ["Mg", "2o", 0.5, 0.2498, 0], ["Mg", "2p", 0.5, 0.2496, 0.5], ["Mg", "2s", 0.5, 0, 0.2499], ["Mg", "2t", 0.5, 0.5, 0.2538], ["Mg", "4u", 0, 0.2507, 0.2522], ["Zn", "1c", 0, 0, 0.5], ["Cr", "1e", 0, 0.5, 0], ["O", "1b", 0.5, 0, 0], ["O", "1d", 0.5, 0, 0.5], ["O", "1f", 0.5, 0.5, 0], ["O", "1h", 0.5, 0.5, 0.5], ["O", "2m", 0, 0.2517, 0], ["O", "2n", 0, 0.249, 0.5], ["O", "2q", 0, 0, 0.2444], ["O", "2r", 0, 0.5, 0.2642], ["O", "4v", 0.5, 0.2498, 0.2497]], "relaxed_in": "r²SCAN+U (U = 1 eV on Cr)", "starting_structure": "a calculated one from the Materials Project"}, "values": {"electron_mass_mₑ": 2.3, "electron_masses_by_direction_mₑ": {"along a": 0.87, "along c": 11, "along b": 18}, "electron_density_of_states_mass_mₑ": 2.3, "effective_density_of_conduction_states_at_300_K_per_cm3": 8.7e+19, "distance_to_the_next_conduction_band_of_its_spin_eV": 0.24, "distance_to_the_conduction_bottom_of_the_other_spin_eV": 0.29, "hole_mass_mₑ": 8.2, "hole_masses_by_direction_mₑ": {"along a": 3.0, "along c": 44, "along b": "over 50"}, "hole_density_of_states_mass_mₑ": 5.0, "effective_density_of_valence_states_at_300_K_per_cm3": 2.8e+20, "distance_to_the_next_valence_band_of_its_spin_eV": 1.42, "distance_to_the_valence_top_of_the_other_spin_eV": "over 3"}, "ground_state": {"method": "r²SCAN+U", "program": "dft", "energy_above_hull_meV_per_atom": 54, "magnetic_order": "ferromagnetic", "kind_of_order_is_decided_in_this_method": false}, "notes_on_the_results": {"notes": ["Holes: 2.95 mₑ along a, 44.0 along c and 250 along b, with a harmonic mean of 8.22. Their density-of-states mass, that of one band with both spins which would hold as many carriers as all their valleys do, is 5.02 mₑ. At the edge's own wavevector, the next band of its spin lies 1.44 eV lower. Among the states within 0.1 eV of the edge, that vertical distance falls to about 1.42 eV. The other spin's edge lies about 3.44 eV lower.", "The gap of these bands, 0.85 eV, is well under HSE06's, 2.19, but HSE06 can overstate the gaps of such compounds, so either may be the nearer.", "The remaining notes are on the crystal's structure and ground state.", "The crystal's relaxation began in space group P4/mmm with 32 atoms in the primitive cell, and didn't keep that symmetry.", "The magnetic order is undecided, since the lowest states are too close to rank with confidence."], "on_the_method": {"known_error": "We have no test on magnets or on bands as narrow as its holes', whose masses depend strongly on the functional and the U, and whose real carriers often hop as small polarons."}}, "run_times": {"this_property": ["r²SCAN+U single point with band energies, 5 runs (32 atoms, 144 k-points, spin-polarised): from 29 s (bands at 114 k-points) to 1.8 min (bands at 320 k-points) on 16 vCPUs, summing to 5.3 min.", "BoltzTraP2, band interpolation and Boltzmann transport (32 atoms, 4 bands, 380 irreducible k-points): 6 s on 4 vCPUs (Intel Xeon).", "Together these used 86 vCPU-minutes."]}}